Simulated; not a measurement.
{"formula": "Ti3Ru4Ga", "space_group": "Pmmm", "property": "Mössbauer parameters", "of": {"nucleus": "99Ru"}, "method": {"name": "r²SCAN", "program": "dft", "known_error": "In our tests its isomer shifts missed 11 measured ones by 0.06 mm/s on average, of a range of 1.9."}, "notes": ["The parameters are for atoms at rest. Velocities are for the γ ray of 89.4 keV. The coupling is eQVzz, for the excited level's tabulated quadrupole moment Q of +231 mb (Stone, IAEA, INDC(NDS)-0833, 2021). A site's number counts its element's sites in the structure's order.", "The isomer shift is against Ru metal, from the density at the nucleus by a straight line that is fitted to the measured shifts of 11 sites. Four of those are complex ions, which we calculated in salts of our own choice. We haven't compared this nucleus's calculated couplings with measured ones.", "Where the asymmetry is near 1, the signs and Vzz's axis say little."], "structure": {"cell": {"a": 3.068, "b": 4.282, "c": 8.616}, "sites": [["Ti", "1a", 0, 0, 0], ["Ti", "2r", 0, 0.5, 0.2573], ["Ru", "1f", 0.5, 0.5, 0], ["Ru", "1h", 0.5, 0.5, 0.5], ["Ru", "2s", 0.5, 0, 0.248], ["Ga", "1c", 0, 0, 0.5]], "relaxed_in": "r²SCAN", "starting_structure": "a calculated one from the Alexandria database"}, "values": {"sites": {"Ru1": {"isomer_shift_mm_per_s": 0.02, "quadrupole_coupling_mm_per_s": -0.18, "Vzz_1e21_V_per_m2": -2.28, "asymmetry": 0.81, "Vzz_axis": "along c"}, "Ru2": {"isomer_shift_mm_per_s": -0.32, "quadrupole_coupling_mm_per_s": -0.4, "Vzz_1e21_V_per_m2": -5.15, "asymmetry": 0.09, "Vzz_axis": "along b"}, "Ru3": {"isomer_shift_mm_per_s": -0.14, "quadrupole_coupling_mm_per_s": -0.24, "Vzz_1e21_V_per_m2": -3.04, "asymmetry": 0.37, "Vzz_axis": "along c"}}, "mean_isomer_shift_mm_per_s": -0.14}, "ground_state": {"method": "r²SCAN", "program": "dft", "energy_above_hull_meV_per_atom": 14, "magnetic_order": "none"}, "notes_on_the_results": {"notes": ["By Löwdin's projections, Ru1's d orbitals hold 7.41 electrons, and dxy + dx²−y² − (dxz + dyz)/2 − dz² is 0.00, with z along the axis of Vzz; Ru2's d orbitals hold 7.50 electrons, and dxy + dx²−y² − (dxz + dyz)/2 − dz² is −0.05, with z along the axis of Vzz; Ru3's d orbitals hold 7.46 electrons, and dxy + dx²−y² − (dxz + dyz)/2 − dz² is −0.03, with z along the axis of Vzz. These counts move charge from anions to cations, so they compare only between sites with like neighbours, and to about 0.03 electron. A positive imbalance makes Vzz more positive, but uneven p orbitals, which aren't counted, often outweigh it.", "The remaining notes are on the crystal's structure and ground state.", "The crystal lies 14 meV per atom above another structure of this formula, one built by analogy with a form of Ti₃Co₄Ga, in space group R-3m."]}, "run_times": {"this_property": ["r²SCAN single point with electric field gradients, 2 runs (8 atoms): 13 s (1,632 k-points) and 27 s (3,458 k-points) on 16 vCPUs (AMD EPYC).", "r²SCAN single point (8 atoms, 704 k-points): 28 s on 4 vCPUs (AMD EPYC).", "Together these used 13 vCPU-minutes."]}}